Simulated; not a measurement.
{"formula": "CoNiZnAl", "space_group": "P4mm", "property": "magnetic moments under pressure", "method": {"name": "r²SCAN, from cells of slightly less and more volume with the shape and atoms relaxed, at 0 K", "program": "dft", "known_error": "In our tests of r²SCAN on three strongly magnetic metals, the net moment's fall with pressure was within 12% of the measured one in two of them, but three times too small in YFe₂, and in 29 crystals whose d ln m/d ln V was 1 or more, another meta-GGA found no magnetic order in half, and typically differed by a factor of two in the rest."}, "notes": ["The remaining notes are on the crystal's structure and ground state.", "r²SCAN puts the magnetic metals Cr, Fe and Co too low in energy beside many of their compounds, so one that has been made can seem unstable, most of all where that element is among its competing phases.", "r²SCAN can give a metal moments that are too large, or that the real one lacks, and can choose the wrong order."], "values": {"log_moment_slope_with_log_volume": 3.78, "hydrostatic_bulk_modulus_GPa": 157}, "structure": {"cell": {"a": 2.846, "c": 5.735}, "sites": [["Co", "1a", 0, 0, 0], ["Ni", "1a", 0, 0, 0.4915], ["Zn", "1b", 0.5, 0.5, 0.7471], ["Al", "1b", 0.5, 0.5, 0.2422]], "relaxed_in": "r²SCAN", "starting_structure": "a calculated one from the Alexandria database"}, "ground_state": {"method": "r²SCAN", "program": "dft", "energy_above_hull_meV_per_atom": 35, "magnetic_order": "antiferromagnetic"}, "notes_on_the_results": {"notes": ["With 2% less and more volume (steps of 0.02 in ln V), and the shape and atoms relaxed, in the same magnetic order, the pressure changes by +3.29 and −3.00 GPa, which is a bulk modulus of 157 GPa. Each 1% of volume changes a by 0.30% and c by 0.41%.", "The integral of the spin density's size, which is 0.32 μB per atom, changes by −7.86% when squeezed and by +7.26% when stretched, so d ln m/d ln V is 3.78."]}, "run_times": {"this_property": ["r²SCAN relaxation in a fixed cell, 5 runs (8 atoms, 864 k-points, spin-polarised): from 10 s (3 steps) to 44 s (4 steps) on 16 vCPUs, summing to 1.9 min."]}}